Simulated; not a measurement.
{"material": "amorphous Mg₀.₇Al₀.₃O₁.₁₅ on monolayer MoS₂", "family": "amorphous insulators on monolayer channels", "design": {"channel": "MoS2", "host": "Mg", "guest": "Al", "share": 0.3, "nitrogen": 0}, "what": "band alignment of amorphous Mg₀.₇Al₀.₃O₁.₁₅ and monolayer MoS₂, as the mean of 16 stacks", "method": "A stack is periodic, with one perfect trigonal prismatic sheet of 12 formula units between the two faces of a film of the insulator. The film was melted and quenched alone by the learned potential PET-MAD, with every mass set to 25 u, and four hydrogens on each face, which extra anions balance (two H₂O in an oxide). Restraints kept it within 21 Å, the anions apart, and each hydrogen on an anion near its face. That potential, with D3's dispersion, laid the sheet on the film and set the stack's height. Then r²SCAN+rVV10 relaxed its atoms for up to about eight steps at Γ, and r²SCAN at one other k-point lined up the sheet and the film's middle by the potentials at their atoms. The insulator's edges are medians over 6 cells of the glass alone, which PET-MAD quenched and r²SCAN relaxed. They are from PBE0 with 1/ε∞ of exact exchange, in one snapshot of PET-MAD's zero-point and 300 K vibrations. The sheet is cut from the 2H crystal, as r²SCAN+rVV10 relaxes that. Its edges are the free sheet's in HSE06, each moved as spin–orbit coupling moves r²SCAN's. The code is our DFT code, but for the crystal, the spin–orbit shifts and the glass's ε∞, which are VASP's. The optical permittivity is from r²SCAN in VASP.", "check_against_measurements": {"summary": "This method failed its check, against 20 barriers for holes by photoemission on MoS₂ and WS₂ of one or more layers. A change of insulator was 1.31 eV off (root mean square), where 0.5 was allowed and predicting no change gives 1.28. The values were 1.0 eV off, and the worst, one each of TiO₂ and ZnO, 2.5 eV. Three changes of channel on silica were 0.95 eV off, against 0.57. Six conduction edges by internal photoemission were from 0.4 eV too low to 1.4 eV too high. These figures are from before hydrogen was tethered to the anions in the melt. The channel's gap, which the barrier for electrons subtracts, is unchecked, as are the density, the permittivity and the bonds.", "properties": {}}, "caveats": ["The barriers rest on the dipoles of the film's faces, which the potential and the assumed amount of hydrogen set, and the standard errors leave that out. The potential feels no long-range field, and nothing keeps a film unpolarised. So a stack's barriers are for the film's middle, between faces whose own can differ by 2 eV. An insulator that is grown on a sheet may meet it quite differently, and its screening of the sheet's gap isn't included.", "A stack has a gap if r²SCAN gives it over 0.3 eV at its one k-point. The others are averaged in, and the mean is unsound if they are the majority.", "By our own rule, a cell is partly crystallised if its cations' strongest Bragg peak is over half a perfect crystal's. Glassy ones have 0.15 to 0.4 of it, and some lie between.", "The hybrid's gaps of these glasses can miss those of real films by about 2 eV either way. Silica's is 9.9 eV against a measured 8.9 (Afanas'ev and Stesmans, 2000).", "The quick quench leaves defects in some films, such as molecules of water, or silicon with under four anions."], "percent_of_stacks_with_a_gap": 100.0, "channel_gap_ev": 2.088, "values": {"electron_barrier_ev": 3.014, "hole_barrier_ev": 1.044, "insulator_gap_ev": 6.147, "density_g_cm3": 2.891, "optical_permittivity": 2.761}, "standard_errors_of_sampling": {"electron_barrier_ev": 0.091, "hole_barrier_ev": 0.12, "insulator_gap_ev": 0.128, "density_g_cm3": 0.02, "optical_permittivity": 0.011}, "standard_deviation_between_stacks_ev": 0.32, "with_the_glass_edges_from": {"r2scan": {"electron_barrier_ev": 2.291, "hole_barrier_ev": -0.881}, "hse06": {"electron_barrier_ev": 2.472, "hole_barrier_ev": -0.052}, "dielectric_dependent_pbe0_at_rest": {"electron_barrier_ev": 3.13, "hole_barrier_ev": 1.094}}, "partly_crystallised_but_counted_with_the_rest": {"stacks": "0 of 16", "cells_of_the_glass": "0 of 6"}, "estimate_for_four_sheets": {"how": "No such stack was calculated. Four free sheets' edges are placed by the potentials at their outermost sheet's atoms, in the monolayer's line-up. They are from a 6×6 k-mesh, which can widen the gap by about 0.1 eV.", "electron_barrier_ev": 3.022, "hole_barrier_ev": 1.584, "channel_gap_ev": 1.541}, "definitions": "The barrier for holes is the channel's valence edge less the insulator's, and that for electrons is the insulator's conduction edge less the channel's. By our own rule, the glass's valence edge passes over one filled level for every 20 anions, which in oxides usually puts it 0.2 to 0.7 eV under the highest, and with nitrogen can put it further. Its conduction edge passes over up to as many empty levels that are spread over fewer than ten atoms.", "run_times": ["r²SCAN and HSE06 on the channel in our DFT code, 2 runs (3 to 12 atoms): 8 to 30 s each on 16 vCPUs (AMD EPYC, Intel Xeon).", "melt, quench and vibrations of the glass with PET-MAD, 6 runs (129 atoms): 3,215 to 3,412 s each on 4 vCPUs (AMD EPYC).", "r²SCAN relaxation of the glass in our DFT code, 6 runs (129 atoms): 93 to 545 s each on 16 vCPUs (AMD EPYC, Intel Xeon).", "levels of the glass in our DFT code, once with HSE06 and twice with dielectric-dependent PBE0, 6 runs (129 atoms): 276 to 616 s each on 16 vCPUs (AMD EPYC, Intel Xeon).", "melt and quench of the film with PET-MAD, 16 runs (154 atoms): 995 to 3,412 s each on 4 vCPUs (AMD EPYC, Intel Xeon).", "relaxation of the sheet on the film with PET-MAD and D3, 16 runs (190 atoms): 307 to 845 s each on 4 vCPUs (AMD EPYC, Intel Xeon).", "r²SCAN+rVV10 relaxation of the stack in our DFT code, 16 runs (190 atoms): 71 to 178 s each on 16 vCPUs (AMD EPYC, Intel Xeon)."]}